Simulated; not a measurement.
{"fragment": "cyclo[CH2CH2CH2CH2CH2CH2]", "formula": "C6H12", "face": "Mo(110)", "about": "Part of a network of reactions for the thermal atomic layer deposition of Mo on itself. The slab was cut from the crystal at rev-vdW-DF2's lattice (a = 3.149 Å), and is 6.7 Å thick, with its lowest 50% of atoms held. In rev-vdW-DF2's tests of this slab with Cl, CO and an adatom, a finer k-mesh than the energies' moved an energy of adsorption by up to 0.03 eV (1.5%), a wider cell (where the site was the same) by 0.02 eV (0.8%), and more held layers by 0.02 eV (0.9%), where the percentages are of those energies' mean size. ", "method": "Plane-wave PAW DFT. rev-vdW-DF2 made the structures and vibrations, from starts that learned potentials proposed, and r²SCAN+rVV10, optB88-vdW and RPBE are single points on those structures. optB88-vdW is close kin to rev-vdW-DF2, so their agreement shows little, and RPBE has no dispersion, so it binds large fragments too weakly. A star marks what is adsorbed. Each fragment is alone in its cell on a clean face, where a film that grows is crowded and rough. Energies are electronic, with no zero-point energy unless they say so. The slab is Mo64, with its lowest 32 atoms held, in a cell of 1.12 nm² by 25 Å, with a dipole correction. Its k-mesh is 2×2 shifted for structures and 3×3 for energies, which are extrapolated from a Gaussian smearing of 0.2 eV. Each energy had a search for lower electronic states. rev-vdW-DF2's also tested for a magnet, and the other methods have spin only where it found one. Free molecules and solids were relaxed in rev-vdW-DF2 too, in cells and meshes of their own, and each method has one cutoff for them and the slab. Atoms count as bonded within 1.22 times the sum of their covalent radii plus 0.1 Å, and hollows of different stacking aren't told apart. Wavenumbers are with the slab held still, so by the reduced mass the stretch of a bond to one of its atoms is too low, by up to about half where that atom is much the lighter.", "search": "The learned potential PET-MAD relaxed 112 starts, which were made by docking it at random sites. It then tried 96 changes to the lowest. Another learned potential relaxed 144 more starts. DFT relaxed 4 of the proposed structures.", "known_errors": ["Against 9 binding energies of H, O and small molecules on Ru, Rh and Ir, derived from measurements, the mean absolute error was 0.33 eV (29% of the mean size) in rev-vdW-DF2, 0.49 (43%) in r²SCAN+rVV10, 0.33 (29%) in optB88-vdW and 0.29 (25%) in RPBE. In rev-vdW-DF2, all of them were too strong. RPBE's error is mostly that of NH₃ and two alkanes, which it binds too weakly or not at all. In rev-vdW-DF2, 7 differences between them of over 0.2 eV (0.61 on average) were 25% off, and 100% had the right sign. So rev-vdW-DF2 missed our pass mark (0.2 eV and 25%, with differences under 50% off and 85% right in sign). Trends between faces are barely tested. No measured case had a halogen, a precursor or a large ligand, or was on Mo or a compound.", "A random 75 early fragments were searched again, about three times as hard and from another seed. In rev-vdW-DF2 that found a state over 0.1 eV lower (3% of a mean formation energy) in 6 of them, by at most 0.8 eV. The larger ones among them had had about 50 to 65 starts on PET-MAD, where later ones have 112."], "adsorption_energy_eV": {"reaction": "cyclo[CH2CH2CH2CH2CH2CH2](g) → cyclo[CH2CH2CH2CH2CH2CH2]*", "rev-vdW-DF2": -0.63, "r²SCAN+rVV10": -0.74, "optB88-vdW": -0.72, "RPBE": 0.35, "range": "1.09 eV, 179% of their mean size (0.11 eV without RPBE)", "signs": "differ, but only by RPBE's"}, "formation_energy_eV": {"reaction": "6 CH4(g) → cyclo[CH2CH2CH2CH2CH2CH2]* + 6 H2(g)", "rev-vdW-DF2": 3.18, "r²SCAN+rVV10": 3.6, "optB88-vdW": 3.11, "RPBE": 5.06, "range": "1.95 eV, 52% of their mean size (0.49 eV without RPBE)", "signs": "agree"}, "desorption": {"about": "Whole, by detailed balance with an ideal gas, assuming that every collision sticks with no barrier, on 15 sites a nm². It may react sooner. The adsorbate's atoms vibrate harmonically on a rigid slab, with imaginary modes and those under 50 cm⁻¹ raised to that, which understates the entropy of what is loosely bound.", "°C": [200, 300, 400], "rev-vdW-DF2_zero_point_change_on_adsorbing_eV": -0.07, "free_energy_of_adsorption_at_10_Pa_eV": {"rev-vdW-DF2": [0.43, 0.65, 0.87], "r²SCAN+rVV10": [0.31, 0.54, 0.76], "optB88-vdW": [0.34, 0.56, 0.78]}, "log10_rate_constant_per_s": {"rev-vdW-DF2": [8.5, 9.6, 10.4], "r²SCAN+rVV10": [7.3, 8.6, 9.5], "optB88-vdW": [7.6, 8.9, 9.7], "range": [1.2, 1.0, 0.9]}, "unbound_at_this_structure_or_too_weakly_bound_for_a_rate_in": ["RPBE"]}, "in_rev-vdW-DF2": {"bonded": "no bond to the slab", "bonds_to_the_slab_Å": "none, and the nearest contact is 2.28 Å", "own_bonds_Å": {"C1–C4": 1.53, "C4–C7": 1.53, "C7–C10": 1.53, "C10–C13": 1.53, "C1–C16": 1.53, "C13–C16": 1.53}, "bader_charge_e": -0.05, "bader_charges_e": {"C1": 0.04, "C4": 0.04, "C7": 0.04, "C10": 0.04, "C13": 0.05, "C16": 0.04}, "work_function_eV": {"clean": 4.84, "with_it": 4.1}, "largest_move_of_a_slab_atom_Å": 0.02, "wavenumbers_cm-1": "38 43 55 72 83 84 223 229 359 422 423 494 745 748 792 845 849 861 865 986 1002 1017 1018 1079 1096 1121 1169 1178 1241 1242 1265 1297 1298 1306 1338 1339 1350 1354 1373 1417 1418 1433 2652 2659 2684 2904 2909 2912 2941 2949 2950 2966 2974 2975", "structure_Å": "C1 0.00 0.00 3.90; H2 -0.05 -0.06 5.00; H3 -0.95 -0.41 3.51; C4 1.17 -0.84 3.40; H5 1.12 -0.86 2.27; H6 1.07 -1.90 3.71; C7 2.53 -0.27 3.80; H8 3.34 -0.86 3.35; H9 2.65 -0.36 4.90; C10 2.66 1.20 3.40; H11 2.67 1.25 2.28; H12 3.63 1.61 3.72; C13 1.50 2.05 3.90; H14 1.59 3.09 3.52; H15 1.54 2.12 5.00; C16 0.15 1.46 3.48; H17 -0.69 2.07 3.85; H18 0.07 1.52 2.36"}, "run_times": ["a search for a fragment's poses with the learned potential PET-MAD (82 atoms): 467 s on 16 vCPUs (AMD EPYC).", "relaxations with a learned potential, and not DFT (82 atoms): 22 s on one shared H100.", "rev-vdW-DF2 relaxation of a slab, 5 runs (64 to 82 atoms): 29 to 224 s each on 16 vCPUs (AMD EPYC).", "rev-vdW-DF2 single point on a slab, with a search for lower electronic states, 3 runs (64 to 82 atoms): 20 to 281 s each on 16 vCPUs (AMD EPYC).", "r²SCAN+rVV10 single point on a slab, with a search for lower electronic states, 2 runs (64 to 82 atoms): 144 to 166 s each on 16 vCPUs (AMD EPYC).", "optB88-vdW single point on a slab, with a search for lower electronic states, 2 runs (64 to 82 atoms): 41 to 62 s each on 16 vCPUs (AMD EPYC).", "RPBE single point on a slab, with a search for lower electronic states, 2 runs (64 to 82 atoms): 37 to 45 s each on 16 vCPUs (AMD EPYC).", "rev-vdW-DF2 force constants of an adsorbate by finite differences in the DFT code, 3 runs (82 atoms): 497 to 774 s each on 16 vCPUs (AMD EPYC)."]}